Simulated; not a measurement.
{"formula": "Li5NBr2", "space_group": "Immm", "property": "relaxed structure and formation energy", "method": {"name": "r²SCAN", "program": "dft", "known_error": "On compounds other than oxides and halides in our tests, it missed measured formation enthalpies by 0.06 eV per atom and volumes by 1.6% on average. Its competing phases and elements may have used one too. Put on one zero, their energies agreed within 0.13 meV per atom in nine of ten, but about one magnetic run in fifty ended in another state."}, "notes": ["A learned potential took the relaxation's first steps, and DFT finished it. No distortion of lower symmetry was looked for, except any that an order of spins or orbitals brings, so the crystal may be unstable against one.", "The hull is built from a list of measured and predicted phases of these elements, in the same method. Most of those were relaxed by a learned potential and then loosely by DFT, which in a few left the potential's cell as it was.", "A label such as Li1 counts that element's sites, in the structure's order.", "The formation energy is relative to bcc Li, N₂ molecules and solid Br₂.", "The gap in r²SCAN is typically 20 to 30% too narrow, by our tests."], "structure": {"cell": {"a": 3.891, "b": 6.02, "c": 11.733}, "sites": [["Li", "2a", 0, 0, 0], ["Li", "8l", 0, 0.2836, 0.3807], ["N", "2b", 0, 0.5, 0.5], ["Br", "4j", 0.5, 0, 0.3259]], "relaxed_in": "r²SCAN", "before_relaxation": {"source": "a calculated one from the Materials Project", "space_group": "Immm", "cell": {"a": 3.895, "b": 5.989, "c": 11.667}, "sites": [["Li", "2a", 0, 0, 0], ["Li", "8l", 0, 0.2828, 0.3795], ["N", "2b", 0, 0.5, 0.5], ["Br", "4j", 0.5, 0, 0.3259]]}}, "values": {"formation_energy_eV_per_atom": -1.119, "energy_above_hull_meV_per_atom": 0, "cohesive_energy_eV_per_atom": 3.04, "band_gap_eV": 2.73, "gap_is_direct": false, "least_direct_gap_eV": 2.9, "density_g_per_cm3": 2.52, "volume_Å3_per_atom": 17.17, "magnetic_order": "none", "dimensions_of_bonding": 3, "is_polar": false, "nearest_neighbours_Å": {"Li–N": 1.91, "Li–Br": 2.67}, "neighbours": {"Li1": "2 N at 1.95 Å (180° apart)", "Li2": "1 N at 1.91 Å, 4 Li (1 at 2.61, 2 at 2.73 and 1 at 2.80 Å) and 3 Br (2 at 2.67 and 1 at 2.75 Å)", "N": "6 Li (4 at 1.91 and 2 at 1.95 Å)", "Br": "6 Li (4 at 2.67 and 2 at 2.75 Å)"}, "lowest_mixture_of_other_formulas": [{"formula": "Li6NBr3", "space_group": "Ibca", "share_of_atoms": 0.781, "formation_energy_eV_per_atom": -1.236, "structure_is_from": "the Materials Project"}, {"formula": "Li10N3Br", "space_group": "P-6m2", "share_of_atoms": 0.219, "formation_energy_eV_per_atom": -0.642, "structure_is_from": "the Materials Project"}], "energy_above_that_mixture_meV_per_atom": -13}, "notes_on_the_results": {"notes": ["Through its 2 N, Li1 shares corners with 10 Li (Li–N–Li 90 to 180°). Through its 1 N and 3 Br, Li2 shares edges with 4 Li, and corners with 12 Li (Li–N/Br–Li 90 to 180°).", "An estimate puts this formula's other structure higher. It rests on a stored DFT result in the DFT code's r²SCAN+rVV10, shifted by a fit to the scale of the DFT code's r²SCAN. Only the shift depends on a structure that a learned potential relaxed. The nearest is in space group R-3m, and is estimated to lie about 20 meV per atom higher.", "The relaxed crystal is itself among the listed phases, one from the Materials Project, and the Materials Project or the COD lists a sample in its space group.", "No moments survive from a start with parallel spins.", "The band gap is indirect, from a point near k = (0.48, 0, 0) to Γ. The least direct gap lies at Γ. Here k is in the reciprocal axes of the conventional cell."]}, "run_times": {"relaxation_and_ground_state": ["r²SCAN single point, 2 runs (8 atoms): 6 s (64 k-points, spin-polarised) and 7 s (288 k-points) on 4 vCPUs (AMD EPYC).", "r²SCAN relaxation (8 atoms, 64 k-points, 5 steps): 7 s on 4 vCPUs (AMD EPYC).", "r²SCAN single point with band energies, 2 runs (8 atoms, 64 k-points): 4 s (bands at 10 k-points) and 7 s (bands at 96 k-points) on 4 vCPUs (AMD EPYC).", "Together these used 2.1 vCPU-minutes."]}}